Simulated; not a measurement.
{"material": "amorphous Mo₇₂Ti₁₆Y₁₂", "nominal_atomic_percent": {"Mo": 72.0, "Ti": 16.0, "Y": 12.0}, "how_its_cells_were_made": "The learned potential PET-MAD-S 1.6 cooled 6 melts of about 100 atoms (starting temperature 1900 to 2200 K) at 15 to 18 K/ps, with its pressure corrected to DFT's, to 45% of their starting temperature, and then to 300 K in a few ps. VASP, in r²SCAN at one k-point, without spin, then relaxed each glass's atoms and volume at 0 K. So fast a quench leaves more disorder than a real glass has, and the composition may really crystallise or unmix.", "cell": "Number 2 of 6. One cell's values scatter about the glass's.", "atoms_in_the_cell": {"Mo": 72, "Ti": 16, "Y": 12}, "structure": {"method": "A learned potential's quench, relaxed in r²SCAN by VASP.", "cubic_cell_side_angstrom": 12.134, "positions_angstrom": {"Mo": [[3.84, 1.67, 10.54], [5.56, 3.99, 4.73], [8.86, 5.39, 7.41], [4.74, 6.11, 9.68], [7.33, 11.27, 9.73], [0.63, 3.59, 1.35], [4.41, 11.67, 5.38], [0.37, 1.07, 1.71], [11.95, 5.38, 3.43], [9.87, 10.98, 8.22], [1.37, 7.52, 2.71], [8.08, 3.24, 1.03], [0.02, 11.74, 11.6], [9.51, 5.85, 10.0], [9.79, 11.73, 10.67], [0.49, 4.85, 6.1], [1.27, 1.95, 11.22], [7.95, 3.1, 3.65], [0.75, 10.32, 4.94], [0.24, 2.24, 6.69], [11.46, 1.48, 9.33], [1.43, 7.31, 5.53], [7.72, 7.56, 6.21], [3.67, 2.13, 4.43], [0.89, 2.72, 4.03], [7.86, 10.57, 0.26], [5.21, 11.46, 11.07], [10.55, 3.68, 8.17], [7.17, 6.97, 8.83], [6.27, 1.25, 4.88], [6.69, 8.26, 1.73], [7.32, 5.95, 11.55], [11.4, 7.23, 10.93], [10.39, 2.83, 2.68], [5.04, 2.23, 7.16], [1.72, 11.44, 9.72], [10.69, 2.16, 12.06], [2.82, 3.53, 6.47], [8.4, 7.73, 3.59], [7.8, 5.32, 4.98], [11.87, 6.22, 8.35], [8.96, 3.37, 10.65], [7.31, 12.13, 7.03], [10.36, 6.48, 5.67], [9.91, 7.99, 8.06], [2.19, 0.63, 5.98], [0.25, 11.59, 7.43], [5.64, 10.5, 1.39], [10.6, 9.71, 0.12], [4.16, 3.87, 9.07], [2.81, 5.93, 7.28], [1.99, 0.11, 3.47], [2.74, 4.13, 11.57], [10.23, 3.48, 5.3], [8.79, 0.78, 4.43], [7.58, 9.57, 7.8], [5.51, 2.99, 2.46], [2.07, 6.02, 10.18], [2.78, 9.68, 5.96], [7.7, 2.91, 6.62], [9.99, 0.2, 1.47], [1.06, 5.93, 0.7], [7.88, 1.12, 11.64], [8.83, 7.47, 0.62], [4.7, 0.25, 2.82], [11.9, 4.33, 10.73], [11.21, 7.64, 1.52], [11.87, 8.85, 6.73], [6.25, 1.71, 9.51], [9.52, 5.46, 2.94], [8.68, 1.51, 8.76], [10.02, 1.07, 6.66]], "Ti": [[5.43, 1.29, 0.44], [7.44, 0.53, 2.3], [9.26, 10.01, 2.45], [5.7, 5.2, 6.98], [11.6, 9.66, 9.65], [10.43, 4.98, 0.55], [6.94, 5.47, 2.13], [2.92, 2.32, 1.56], [5.82, 3.83, 11.61], [11.25, 8.15, 4.03], [1.26, 3.92, 8.77], [8.83, 8.84, 10.34], [0.07, 10.41, 2.25], [2.25, 1.48, 8.49], [11.43, 0.6, 4.34], [7.06, 4.22, 9.09]], "Y": [[5.18, 7.05, 4.28], [6.64, 10.16, 4.46], [4.23, 6.39, 0.78], [1.66, 8.74, 11.91], [2.05, 8.47, 8.65], [2.77, 4.98, 3.56], [5.58, 8.7, 10.8], [4.94, 8.28, 7.17], [4.44, 11.42, 8.28], [9.64, 10.2, 5.49], [3.36, 9.5, 3.07], [2.76, 11.62, 0.48]]}}, "density": {"method": "The volume that VASP's r²SCAN gave after the learned potential's quench.", "known_error": "Against 31 measured amorphous metals it was 3% high on average, and its root-mean-square error in a change was 9%.", "g_per_cm3": 8.12}, "resistivity": {"method": "Calculated by the Kubo–Greenwood formula, in r²SCAN without spin, by our plane-wave PAW DFT code, at 500 eV on a shifted 3×3×3 mesh. The formula's delta function is broadened to a half-width of 0.1 eV at 1/e of its height. The conductivity is averaged over the axes. The structure is VASP's relaxed one, with no thermal motion, so the temperature enters only by the Fermi function. Spin–orbit coupling, localisation beyond the cell, and a real sample's impurities, voids and surfaces are left out.", "known_error": "It narrowly missed our bar on 93 measured amorphous metals with under 40% of Mn, Fe and Co. It was about 10% low on average, and the root-mean-square error of the logarithm was 26% (32% among films), against 53% for one constant. By a split made afterwards, the 71 that are based on transition metals give 21% against 28%, with 83% of clearly different pairs in the right order, where our bar is 85%. All ten that measure over 300 µΩ cm came out at 0.4 to 0.7 of that. Only one of the 93 held nitrogen, and none was a boride or phosphide of an early transition metal.", "at_300_k_microohm_cm": 134.0, "at_other_broadenings_microohm_cm": {"0.05 eV": 135.0, "0.2 eV": 134.0, "0.4 eV": 127.0}, "notes_on_the_results": {"cautions": ["Among the checked alloys that were calculated at 100 to 200 µΩ cm, one constant did as well as this method (22%), so a small difference from another such alloy may not be real."]}}, "density_of_states": {"method": "Our sums over the same levels, in r²SCAN without spin, by our plane-wave PAW DFT code, each broadened by exp(−x²/s²) with s = 0.15 eV, and counting both spins.", "known_error": "It wasn't checked against measurements. A measured Sommerfeld coefficient is larger than the bare one, by the electrons' coupling to vibrations and spins.", "at_the_fermi_level_per_ev_and_atom": 0.91}, "run_times": ["r²SCAN ground state and Kubo–Greenwood sums in our DFT code (100 atoms): 366 s on 16 vCPUs (AMD EPYC)."]}